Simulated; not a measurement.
{"formula": "MgHf4In5", "space_group": "P4/mmm", "property": "optical response and colour of a metal", "method": {"name": "r²SCAN", "program": "dft", "known_error": "In our tests on 21 metals, its reflectance near 633 nm missed the measured one by 4 percentage points in the median, but by 19 to 28 in copper, TiN and AuAl₂, and in an earlier test by 38 in VN."}, "notes": ["The spectrum is that of independent particles, without local fields or spin–orbit coupling. The free electrons' damping isn't calculated, but taken as 0.1 eV. The transitions between bands are smeared by 0.1 eV, and their lifetimes, which would smooth peaks and dips, are left out.", "A reflectance is a flat surface's at normal incidence, and the colour is that of its mirror reflection in daylight. They and ε are means over polarisations. The film is free-standing and has that mean ε, and the sunlight is AM1.5G. The sphere is far smaller than the wavelength, and a value for a range is a mean over photon energy. The dip is the lowest clear local minimum from 390 to 750 nm, and its place is only rough.", "The lowest plasmon is taken as the first energy at which ε₁ rises through zero with an ε₂ under 2, or under 5 if that zero is sharp. The strongest peak of energy loss can lie far higher. Over 8 eV ε₁ often grazes zero, so the plasmon can be many eV wide, and another zero could have counted. Its energy hasn't been tested against measurement."], "structure": {"cell": {"a": 3.108, "c": 22.295}, "sites": [["Mg", "1a", 0, 0, 0], ["Hf", "2g", 0, 0, 0.2022], ["Hf", "2g", 0, 0, 0.3994], ["In", "1d", 0.5, 0.5, 0.5], ["In", "2h", 0.5, 0.5, 0.1017], ["In", "2h", 0.5, 0.5, 0.3011]], "relaxed_in": "r²SCAN", "starting_structure": "a calculated one from the Alexandria database"}, "values": {"unscreened_plasma_energy_of_free_electrons_eV": 4.35, "least_unscreened_plasma_energy_over_polarisations_eV": 2.88, "polarisation_of_plasmon_and_onset": "across c", "lowest_plasmon_eV": 13.65, "interband_onset_eV": null, "reflectance_percent": {"450 nm": 52, "550 nm": 54, "633 nm": 52, "650 nm": 52}, "permittivity_at_633_nm": {"ε1": 4.4, "ε2": 21}, "dip_in_reflectance": {"wavelength_nm": 490, "reflectance_percent": 51}, "interband_ε2": {"0.5 eV": 68, "0.75 eV": 39, "1 eV": 28, "1.25 eV": 25, "1.5 eV": 21, "2 eV": 21, "3 eV": 19, "5 eV": 9.0}, "colour_CIELAB": {"L*": 78, "a*": 0, "b*": 1, "C*": 1}, "sunlight_absorbed_by_an_opaque_piece_percent": 42, "daylight_through_a_10_nm_film_percent": 21, "width_of_hyperbolic_range_eV": 0.0, "absorption_of_a_small_sphere_in_water_um2_per_um3": {"400 to 700 nm": 12, "700 to 1350 nm": 5.8}, "mean_interband_ε2_from_800_to_2500_nm": 33}, "ground_state": {"method": "r²SCAN", "program": "dft", "energy_above_hull_meV_per_atom": 35, "magnetic_order": "none"}, "notes_on_the_results": {"notes": ["The free electrons' plasma energy is 4.35 eV (4.9 across c and 2.9 along c). The plasmon is given for light polarised across c, where the crystal conducts best. That polarisation's ε₁ first rises through zero at 1.59 eV, but with an ε₂ of 22 that is too damped to count as a plasmon. The lowest zero that is sharp, or has little loss, is the plasmon at 13.65 eV.", "For light polarised across c, the ε₂ of the transitions between bands is already over 1 at 0.3 eV, the lowest energy that is looked at, so no onset is given. A clear window, in which it stays under 1 just above the plasmon, is looked for only where the plasmon lies under 5 eV.", "The absorption of a small sphere of it in water has no strong, clear peak between 0.5 and 5 eV, but rises to 58 μm² per μm³ by 5 eV. The sphere's plasmon needs ε₁ near −3.5 and a small ε₂.", "From 2.73 eV to 3.16 eV, ε₁ is negative for one polarisation and positive for another, and that is the widest of several such stretches. But to count as hyperbolic it has to be larger in size than ε₂ in both, and no such range is 0.05 eV wide. Within that stretch it comes nearest at 3.04 eV, where ε is −3.2 + 20i across c and 3.4 + 18i along c."]}, "run_times": {"this_property": ["r²SCAN single point with independent-particle optics (10 atoms, 288 k-points, 144-point k-mesh for the optics, 174 bands, k·p interpolation between the k-points): 3.1 min on 4 vCPUs (Intel Xeon)."]}}